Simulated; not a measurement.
{"film": "amorphous Na₂Si₂O₅", "guest": "Rh", "charge": "0", "method": "Plane-wave PAW DFT in our DFT code, at Γ, in fixed periodic cells with one added atom of the guest. Many starts were proposed by a learned potential, and r²SCAN found every structure here, with a cutoff of 330 eV, coarse grids and a held total spin. Energies are single points at those structures, with a free spin and the program's search for lower electronic states, in r²SCAN, r²SCAN+rVV10 and PBEsol at 570 eV, and in HSE06 and DD-PBE0 at 510 eV. (The cutoffs are smooth, and the program's warnings quote their upper ends, 10% higher.) Another method may prefer another site, spin or path than r²SCAN's. DD-PBE0 is PBE0 with 1/ε∞ of exact exchange, here 0.44. A full shell with a wide gap was tested for a magnetic state only in r²SCAN. There is no spin–orbit coupling, and no thermal or zero-point term. A cell's highest filled and lowest empty Kohn–Sham levels are given where they lie at the guest, shifted for its images, which can put them outside the gap.", "cells": "The film is modelled by 6 periodic cells, with no surface, which were chosen from 8 for a low energy, a wide gap and few dangling bonds. First the learned potential PET-MAD-S 1.6 quenched them from the melt at a median rate of about 70 K/ps, with springs to keep hot anions from pairing. r²SCAN, in an earlier build of our DFT code, then aged each by keeping whichever of over 100 local disturbances lowered it, and r²SCAN+rVV10 relaxed it to zero stress. This record uses 2 of them.", "check_against_measurements": "This film and charge haven't been checked. In the method's main check, which it missed, singly charged ions' barriers in SiO₂ and As₂Se₃ were about a quarter too low. Six looser comparisons were from 56% too low to 31% too high, and four disputed or doubtful measurements were missed by factors of 2 to 9.", "known_errors": "Cells' barriers scatter by a median 21% of their mean. A missed chain leaves a barrier too high, and a missed site too low. Searched twice as hard from another seed, 11 barriers under 2.8 eV moved by a mean of 7% (37% at worst). Higher ones are usually too high: 11 moved by a mean of 12% (39% at worst), mostly downwards. The RPA, at r²SCAN's structures, differed from 113 full shells' barriers by a mean of 4%, and VASP's r²SCAN from 14 barriers by 1%. In cells four times as large, 9 barriers at charge +1 moved by a mean of 1.4%, and 3 other saddles weren't found again. Real films have rarer and deeper traps, and other defects, than a few small cells do.", "film_alone": {"atoms_in_a_cell": {"Na": 24, "O": 60, "Si": 24}, "density_g_per_cm3": 2.49, "r²SCAN_permittivity_at_Γ_as_a_median_of_three_cells": {"static": 5.92, "optical": 2.27}, "gap_at_Γ_eV": {"r²SCAN": 4.28, "r²SCAN+rVV10": 4.16, "PBEsol": 3.69, "HSE06": 5.36, "DD-PBE0": 8.0}}, "definitions": "A cell's barrier is the highest top on the lowest chain of hops found that takes the guest from its lowest site to a site at least 10 Å away, and counts from the lowest site. The search, in r²SCAN, pulled the guest from the low sites in many directions, ran elastic bands between some of them, converged the saddles that mattered, and relaxed to both sides of each. The other methods were run only at the first site and r²SCAN's one or two highest tops, so they can miss their own highest. It's that atom's own barrier, with no field and no other defect. The charge is the whole cell's, and the barrier has no correction for its images. The film's strain energy is that of its atoms as they stand, with the guest taken away, over the untouched film. Its lasting change compares the last site with the first, each emptied and relaxed. Two of the film's atoms count as bonded up to 0.33 Å over their covalent radii's sum, unless both are Si, Ge, B or P and they share two or more N, O or C neighbours. A bond is listed as broken or made only if their distance also changes by over 0.5 Å, and a metal's contacts with metals, Si or Ge aren't listed.", "this_charge's_mean_energy_over_the_stablest_at_mid-gap_eV": {"HSE06": 1.4}, "mean_barrier_eV": {"r²SCAN": 1.63, "r²SCAN+rVV10": 1.64, "PBEsol": 1.93, "HSE06": 1.56, "DD-PBE0": 1.54}, "methods_spread_percent_of_r²SCAN's": 24, "methods_agree_on_the_cells'_order": false, "rates": {"about": "log₁₀ of the rate a second of such a move, from each method's mean barrier, with an assumed prefactor of 10¹³ a second, no field, and the film and the charge unchanged. An error of 0.2 eV is 1.5 powers of ten at 400 °C.", "100 °C": {"r²SCAN": -9.0, "r²SCAN+rVV10": -9.1, "PBEsol": -13.1, "HSE06": -8.1, "DD-PBE0": -7.8, "r²SCAN's_slowest_and_fastest_cells": [-10.8, -7.3]}, "400 °C": {"r²SCAN": 0.8, "r²SCAN+rVV10": 0.7, "PBEsol": -1.4, "HSE06": 1.3, "DD-PBE0": 1.5, "r²SCAN's_slowest_and_fastest_cells": [-0.2, 1.7]}}, "by_cell": {"cell 1": {"search": "207 pulls and 6 bands met 165 sites and 27 converged saddles, in 10,120 force calls, of which the last 4,044 gained little or nothing.", "barrier_eV": {"r²SCAN": 1.76, "r²SCAN+rVV10": 1.78, "PBEsol": 1.88, "HSE06": 1.68, "DD-PBE0": 1.64}, "r²SCAN": {"lowest_site": {"film's_bonds_changed": {"broken": {"Na–O": 4, "Si–O": 1}, "made": {"Na–O": 4, "Si–O": 1}}, "neighbours_Å": "O 2.04, O 2.05, Na 2.79, Na 2.84", "guest's_Bader_charge_e": -0.11, "cell's_moment_μB": 1.0, "guest's_Hirshfeld_moment_μB": 0.89, "highest_filled_level": {"over_the_film's_valence_edge_eV": 2.67, "share_on_the_guest": 0.82}, "lowest_empty_level": {"over_the_film's_valence_edge_eV": 3.83, "share_on_the_guest": 0.82}, "film's_strain_energy_eV": 0.79, "atoms_within_3.6_Å_of_the_guest_xyz": "O 1.48 -0.66 1.24; O -1.57 0.72 -1.11; Na -1.42 -0.96 2.21; Na -0.67 -2.60 -0.92; Na 2.34 1.42 0.85; Na -2.07 2.09 0.55; Si -1.83 -0.28 -2.36; Si 1.48 -2.24 1.34; O -0.33 -0.24 -3.15; O 1.72 2.41 -1.36; O 1.54 -3.09 -0.07; O 1.59 -1.98 -2.41; O 0.17 -2.74 2.18; Si 1.22 -0.66 -3.25; Na -0.24 2.14 -2.86; O -2.52 -2.42 0.86"}, "highest_top": {"distance_from_the_lowest_site_Å": 4.9, "film's_bonds_changed_since_then": {"broken": {"Na–O": 6}, "made": {"Na–O": 5}}, "neighbours_Å": "O 2.14, O 2.25, Na 2.57, Na 2.72, Na 2.79", "guest's_Bader_charge_e": -0.07, "cell's_moment_μB": 1.0, "guest's_Hirshfeld_moment_μB": 0.95, "highest_filled_level": {"over_the_film's_valence_edge_eV": 2.92, "share_on_the_guest": 0.88}, "film's_strain_energy_eV": 1.09, "atoms_within_3.6_Å_of_the_guest_xyz": "O -0.08 -1.65 -1.36; O -1.87 0.88 0.89; Na -2.11 -0.34 -1.44; Na 1.43 -2.27 0.45; Na 0.74 1.54 -2.21; Si -1.27 2.15 1.62; Na -1.77 -1.20 2.09; O 1.68 2.50 0.02; Si 0.15 -1.35 -2.93; O -0.09 1.88 2.71; O 1.13 -1.92 2.65; O -0.77 3.33 0.65; O -0.58 -0.04 -3.43"}, "hops": [{"top_eV": 1.37, "neighbours_at_the_top_Å": "O 2.25, O 2.35, O 2.46, Na 2.67, Na 2.79, Na 2.87, Na 3.21", "next_site_eV": 0.38, "neighbours_there_Å": "O 2.01, O 2.12, O 2.61, Na 2.75, Na 3.19", "guest_moves_Å": 2.2, "film's_largest_move_Å": 1.8, "lesser_sites_passed": 1}, {"top_eV": 1.76, "neighbours_at_the_top_Å": "O 2.14, O 2.25, Na 2.57, Na 2.72, Na 2.79", "next_site_eV": 0.95, "neighbours_there_Å": "O 2.00, O 2.05, Na 2.59, Na 2.84, Na 2.91, Na 3.03, Na 3.52", "guest_moves_Å": 4.7, "film's_largest_move_Å": 1.5, "lesser_sites_passed": 5}, {"top_eV": 1.61, "neighbours_at_the_top_Å": "O 2.03, O 2.20, Na 2.61, Na 2.90, Na 3.27", "next_site_eV": 0.69, "neighbours_there_Å": "O 2.15, O 2.20, O 2.50, Na 2.83, Na 2.91, Na 3.12", "guest_moves_Å": 2.1, "film's_largest_move_Å": 1.8, "lesser_sites_passed": 2}, {"top_eV": 1.35, "neighbours_at_the_top_Å": "O 2.02, Na 2.63, Na 3.18", "next_site_eV": 0.46, "neighbours_there_Å": "O 1.99, O 2.09, Na 3.08, Na 3.09", "guest_moves_Å": 4.6, "film's_largest_move_Å": 1.8, "lesser_sites_passed": 3}, {"top_eV": 1.68, "neighbours_at_the_top_Å": "O 2.15, O 2.24, O 2.37, Na 2.64, Na 2.71", "next_site_eV": 1.1, "neighbours_there_Å": "O 1.99, O 2.06, Na 2.65, Na 2.69, Na 3.13, Na 3.39", "guest_moves_Å": 4.0, "film's_largest_move_Å": 0.9, "lesser_sites_passed": 3}, {"top_eV": 1.56, "neighbours_at_the_top_Å": "O 2.13, O 2.22, Na 2.65, Na 2.67, Na 2.87, Na 2.90, Na 3.36", "next_site_eV": 0.65, "neighbours_there_Å": "O 2.11, O 2.33, O 2.52, Na 2.74, Na 2.85, Na 3.06, Na 3.43, Na 3.51", "guest_moves_Å": 2.3, "film's_largest_move_Å": 1.9, "lesser_sites_passed": 1}], "film's_bonds_changed_at_the_end": {"broken": {"Na–O": 6}, "made": {"Na–O": 5}}, "lasting_change_in_the_film_eV": 0.24}}, "cell 2": {"search": "9 paths that a learned potential proposed, 209 pulls (3 of them drawing together atoms of the film that had lost a bond) and 9 bands met 129 sites and 37 converged saddles, in 9,167 force calls, of which the last 3,636 gained little or nothing.", "barrier_eV": {"r²SCAN": 1.5, "r²SCAN+rVV10": 1.51, "PBEsol": 1.97, "HSE06": 1.44, "DD-PBE0": 1.45}, "r²SCAN": {"lowest_site": {"film's_bonds_changed": {"broken": {"Na–O": 7, "Si–O": 2}, "made": {"Na–O": 7, "Si–O": 2}}, "neighbours_Å": "O 2.11, O 2.11, Si 2.25, O 2.39, O 2.58", "guest's_Bader_charge_e": 0.05, "cell's_moment_μB": 1.0, "guest's_Hirshfeld_moment_μB": 0.87, "highest_filled_level": {"over_the_film's_valence_edge_eV": 1.51, "share_on_the_guest": 0.77}, "lowest_empty_level": {"over_the_film's_valence_edge_eV": 3.29, "share_on_the_guest": 0.73}, "film's_strain_energy_eV": 5.24, "atoms_within_3.6_Å_of_the_guest_xyz": "O -1.32 1.59 -0.39; O 1.31 -1.65 -0.05; Si 1.58 1.57 -0.29; O -1.94 -1.38 -0.22; O -0.90 0.52 2.36; Na -2.83 0.37 0.80; Na 1.93 -0.92 2.06; O 0.73 -1.19 -2.68; Si 1.81 -1.91 -1.56; Na -0.47 1.50 -2.67; O 0.85 2.96 0.46; Si -0.73 3.03 -0.06; O 1.70 1.89 -1.85; Na -0.48 -3.13 0.10; O 3.08 1.46 0.43; Si -2.57 -1.57 -1.66; O -2.42 -0.16 -2.60"}, "highest_top": {"distance_from_the_lowest_site_Å": 11.8, "film's_bonds_changed_since_then": {"broken": {"Na–O": 13, "Si–O": 2}, "made": {"Na–O": 12, "Si–O": 2}}, "neighbours_Å": "O 2.25, O 2.25, Na 2.86, Na 3.39", "guest's_Bader_charge_e": 0.05, "cell's_moment_μB": 1.0, "guest's_Hirshfeld_moment_μB": 0.99, "highest_filled_level": {"over_the_film's_valence_edge_eV": 2.93, "share_on_the_guest": 0.83}, "lowest_empty_level": {"over_the_film's_valence_edge_eV": 3.94, "share_on_the_guest": 0.58}, "film's_strain_energy_eV": 0.28, "atoms_within_3.6_Å_of_the_guest_xyz": "O -1.66 -0.45 1.45; O 1.07 0.17 -1.97; O 0.43 0.37 2.74; O -1.32 -2.51 -0.21; Na -1.15 2.61 0.25; Si -1.77 -2.10 1.28; Si -1.17 0.27 2.84; O -1.44 1.78 -2.17; O 2.47 -0.98 1.91; O -0.01 -2.25 -2.45; Si 0.53 -0.91 -3.17; O 1.32 2.78 -1.33; Na 1.05 -2.96 1.27; Si 1.66 1.67 -2.46"}, "hops": [{"top_eV": 1.46, "neighbours_at_the_top_Å": "O 2.11, O 2.13, O 2.34, Si 2.35, Na 2.66, Na 2.96", "next_site_eV": 1.08, "neighbours_there_Å": "O 2.14, O 2.20, O 2.43, Na 2.67, Na 2.89, Na 2.94", "guest_moves_Å": 1.3, "film's_largest_move_Å": 2.5}, {"top_eV": 1.25, "neighbours_at_the_top_Å": "O 2.24, O 2.31, Na 2.73, Na 2.86", "next_site_eV": 0.2, "neighbours_there_Å": "O 2.06, O 2.06, Na 2.69, Na 2.69, Na 3.41", "guest_moves_Å": 4.7, "film's_largest_move_Å": 0.5, "lesser_sites_passed": 3}, {"top_eV": 1.19, "neighbours_at_the_top_Å": "O 2.13, Na 2.74, Na 2.87, Na 3.40", "next_site_eV": 0.82, "neighbours_there_Å": "O 2.20, O 2.21, O 2.49, Na 2.88, Na 2.92, Na 2.94", "guest_moves_Å": 2.7, "film's_largest_move_Å": 0.5, "lesser_sites_passed": 1}, {"top_eV": 1.37, "neighbours_at_the_top_Å": "O 2.40, O 2.54, Na 2.79, Na 2.90", "next_site_eV": 0.91, "neighbours_there_Å": "O 2.16, O 2.32, O 2.67, Na 2.79, Na 2.83", "guest_moves_Å": 2.4, "film's_largest_move_Å": 1.5, "lesser_sites_passed": 2}, {"top_eV": 1.24, "neighbours_at_the_top_Å": "O 2.04, O 2.22, Na 2.78, Na 2.89, Na 3.06", "next_site_eV": 0.72, "neighbours_there_Å": "O 1.98, O 2.08, Na 2.75, Na 3.09, Na 3.12", "guest_moves_Å": 1.4, "film's_largest_move_Å": 2.3, "lesser_sites_passed": 3}, {"top_eV": 1.5, "neighbours_at_the_top_Å": "O 2.25, O 2.25, Na 2.86, Na 3.39", "next_site_eV": 1.3, "neighbours_there_Å": "O 2.24, O 2.26, Na 3.00, Na 3.22", "guest_moves_Å": 3.6, "film's_largest_move_Å": 1.5, "lesser_sites_passed": 3}], "film's_bonds_changed_at_the_end": {"broken": {"Na–O": 12, "Si–O": 2}, "made": {"Na–O": 12, "Si–O": 2}}, "lasting_change_in_the_film_eV": -0.6}}}, "run_times": ["further relaxations at one charge, in r²SCAN at the searches' cutoff, in our DFT code, 2 runs (109 atoms): 121 to 147 s each on one H100.", "a stretch of the search for hops, in r²SCAN at the searches' cutoff, in our DFT code, 3 runs (109 atoms): 875 to 2,438 s each on one H100.", "single points in r²SCAN, with the search for lower states, in our DFT code, 8 runs (108 to 109 atoms): 114 to 603 s each on 8 vCPUs (AMD EPYC 9755).", "single points in r²SCAN, then r²SCAN+rVV10, then PBEsol, with the search for lower states, in our DFT code, 6 runs (109 atoms): 166 to 260 s each on 8 vCPUs (AMD EPYC 9755).", "single points in HSE06, then DD-PBE0, with the search for lower states, in our DFT code, 6 runs (109 atoms): 29 to 40 s each on one H100.", "relaxations of the film with the guest taken out, in r²SCAN at the searches' cutoff, in our DFT code, 2 runs (108 atoms): 174 to 325 s each on 4 vCPUs (AMD EPYC 9755).", "searches for saddles and their ends with a learned potential, and not DFT, 2 runs (109 atoms): 532 to 618 s each on one shared H100.", "saddles from proposed paths, in r²SCAN at the searches' cutoff, in our DFT code (109 atoms): 313 s on one H100."]}